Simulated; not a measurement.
{"formula": "CsNa3Hg4F12", "space_group": "Im-3", "property": "orbital make-up of the electronic states", "method": {"name": "r²SCAN, with Löwdin's projections of the states", "program": "our DFT code", "known_error": "In our tests on 61 crystals, our DFT code and VASP agreed within 0.05 eV on a centre and 1 point on a share nine times in ten, but another choice of orbitals often changes a share by 10 to 60% of itself, and typically moves a centre by 0.1 eV, or by 0.3 for an early metal's d and 0.7 for a metal's p."}, "notes": ["Our DFT code projects the states on free atoms' orbitals, made orthogonal by Löwdin's method, and our own script averages over energy, so counts and shares are approximate.", "A shell's centre is the mean energy of the middle 80% of its filled states, over all its element's atoms, and its marks are the means around their 10% and 90% points. Its count includes its share of the bonds, so a formally empty shell has one too.", "What a shell has below the lowest energy that is counted, as in the 2s bands of N, O and F, is left out, so its count can be short.", "Energies are from the valence-band top, and states are counted down to −12 eV, or −17 for Cs 5p and Hg 5d. A shell may have gaps between its marks, so its centre is a mean and needn't be a level. Weight in a distant band can pull a mark far out, and the centre too.", "The shares of the highest filled and the lowest empty state are means over any states that are degenerate with them. Those within 0.3 eV can differ, since a flatter band nearby can outweigh that state.", "The empty d shell of Cs isn't projected on, so the other atoms' shares take in part of that weight.", "These states are calculated without spin–orbit coupling, which would split Cs 5p and Hg 5d.", "The remaining notes are on the crystal's structure and ground state.", "The gap of a halide in r²SCAN is typically 25 to 35% too narrow, by our tests.", "With spin–orbit coupling a gap in r²SCAN is usually too narrow, so it needn't be nearer the real one than the gap without."], "caution": "Some of these results are doubtful; see the notes after them.", "values": {"filled_shells": {"Cs 5p": {"electrons_per_atom": 6.0, "centre_eV": -5.84, "lower_mark_eV": -6.1, "upper_mark_eV": -3.8}, "Hg 5d": {"electrons_per_atom": 9.9, "centre_eV": -4.15, "lower_mark_eV": -5.5, "upper_mark_eV": -1.3}, "F 2p": {"electrons_per_atom": 5.7, "centre_eV": -2.58, "lower_mark_eV": -4.9, "upper_mark_eV": -1.2}}, "shares_within_0.3_eV_of_the_valence_band_top_percent": {"F 2p": 64, "Hg 5d": 36, "the rest": 1}, "shares_within_0.3_eV_of_the_conduction_band_bottom_percent": {"F 2p": 11, "the rest": 89}, "shares_of_the_highest_filled_state_percent": {"F 2p": 64, "Hg 5d": 35}, "shares_of_the_lowest_empty_state_percent": {"F 2p": 8, "the rest": 92}}, "structure": {"cell": {"a": 8.639}, "sites": [["Cs", "2a", 0, 0, 0], ["Na", "6b", 0, 0.5, 0.5], ["Hg", "8c", 0.25, 0.25, 0.25], ["F", "24g", 0, 0.1829, 0.314]], "relaxed_in": "r²SCAN", "starting_structure": "a calculated one from the Alexandria database"}, "ground_state": {"method": "r²SCAN", "program": "our DFT code", "energy_above_hull_meV_per_atom": 38, "magnetic_order": "none"}, "notes_on_the_results": {"notes": ["The highest energy at which Cs 5p holds most of the states is −5.88 eV, with no empty range between that and the next filled states.", "The rest of the states lies in shells that aren't named, such as most elements' outer s, or in no orbital, as between the atoms. At the conduction-band bottom it is so large that the named shells are a poor description. Most metals' empty p shells aren't projected on, so their neighbours' counts and shares take in part of that weight."]}, "run_times": {"this_property": ["Our DFT code, r²SCAN single point with density of states (20 atoms, 4×4×4 k-mesh, 9×9×9 k-mesh for the density of states): 8 s on 16 vCPUs (AMD EPYC)."]}}